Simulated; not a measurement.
{"formula": "Ni3Mo2O8(SeO3)", "space_group": "P-1", "property": "infrared spectrum", "method": {"name": "r²SCAN+U (U = 2.4 eV on Ni and 2.7 eV on Mo), from the harmonic vibrations at Γ and the Born charges, with those charges from Berry phases, and with the electronic permittivity in HSE06", "program": "dft", "known_error": "In our tests of r²SCAN on 200 measured infrared and Raman lines of 41 crystals, half of the frequencies were within 1.6% and nine in ten within 7%, soft ones worst, but no intensity was compared with a measurement; none of those tests was on a magnet."}, "notes": ["In our tests HSE06's electronic permittivity was 5% below the measured one in MnO, and 7 to 25% below PBEsol+U's in four oxides.", "By symmetry, the optical modes are 51Ag, seen in Raman spectra alone; and 48Au, seen in infrared spectra alone.", "Only a few kinds of bond are examined in naming a mode's motion, so it may also stretch others.", "The lines are at their harmonic, transverse frequencies. Stability away from Γ wasn't calculated. Intensities are areas, averaged over directions and for a mole of the formula as it's written. A relative one has the largest as 100, and is null where symmetry forbids the line. Only the main shares of the kinetic energy are given.", "The remaining notes are on the crystal's structure and ground state.", "In our tests on oxides of divalent Mn or Ni, the gap in r²SCAN with a U was mostly too narrow, by up to 1.8 eV.", "r²SCAN+U can choose the wrong magnetic order, or give one to a crystal that really has none."], "caution": "The crystal's structure or ground state is in some doubt; see the notes after the results.", "structure": {"cell": {"a": 6.47, "b": 6.474, "c": 9.998, "alpha": 74.05, "beta": 86.36, "gamma": 84.83}, "sites": [["Ni", "2i", 0.037, 0.3052, 0.1268], ["Ni", "2i", 0.2281, 0.6858, 0.6135], ["Ni", "2i", 0.3317, 0.322, 0.8699], ["Mo", "2i", 0.1126, 0.711, 0.2331], ["Mo", "2i", 0.2146, 0.2842, 0.4993], ["Se", "2i", 0.4679, 0.8559, 0.8196], ["O", "2i", 0.0108, 0.3621, 0.9124], ["O", "2i", 0.066, 0.9871, 0.1908], ["O", "2i", 0.086, 0.3432, 0.3248], ["O", "2i", 0.1248, 0.6506, 0.4343], ["O", "2i", 0.203, 0.0079, 0.557], ["O", "2i", 0.2177, 0.3515, 0.6736], ["O", "2i", 0.2837, 0.6668, 0.816], ["O", "2i", 0.3317, 0.9944, 0.9163], ["O", "2i", 0.3543, 0.3084, 0.0713], ["O", "2i", 0.3736, 0.6702, 0.1951], ["O", "2i", 0.4706, 0.3191, 0.4436]], "relaxed_in": "r²SCAN+U (U = 2.4 eV on Ni and 2.7 eV on Mo)", "starting_structure": "a measured one from the Crystallography Open Database"}, "values": {"infrared_active_lines": 48, "strongest_line_cm-1": 559, "its_intensity_km_per_mol": 3153, "total_intensity_km_per_mol": 12214, "highest_polar_longitudinal_frequency_cm-1": 1011, "lines": [{"frequency_cm-1": 83, "symmetry": "Ag", "relative_intensity": null, "raman_active": true, "kinetic_energy": "Ni 30%, Mo 29%, O 24%"}, {"frequency_cm-1": 91, "symmetry": "Ag", "relative_intensity": null, "raman_active": true, "kinetic_energy": "Ni 30%, O 26%, Se 24%"}, {"frequency_cm-1": 95, "symmetry": "Au", "relative_intensity": 0, "raman_active": false, "kinetic_energy": "Mo 39%, O 25%, Ni 23%"}, {"frequency_cm-1": 102, "symmetry": "Ag", "relative_intensity": null, "raman_active": true, "kinetic_energy": "Mo 49%, Ni 32%, O 17%"}, {"frequency_cm-1": 103, "symmetry": "Au", "relative_intensity": 0, "raman_active": false, "kinetic_energy": "Se 30%, O 25%, Ni 23%"}, {"frequency_cm-1": 114, "symmetry": "Ag", "relative_intensity": null, "raman_active": true, "kinetic_energy": "Se 39%, Ni 23%, O 21%"}, {"frequency_cm-1": 120, "symmetry": "Au", "relative_intensity": 0, "raman_active": false, "kinetic_energy": "Mo 39%, Ni 37%, O 16%"}, {"frequency_cm-1": 136, "symmetry": "Ag", "relative_intensity": null, "raman_active": true, "kinetic_energy": "O 37%, Ni 35%, Se 20%"}, {"frequency_cm-1": 137, "symmetry": "Ag", "relative_intensity": null, "raman_active": true, "kinetic_energy": "Ni 40%, Se 29%, O 21%"}, {"frequency_cm-1": 140, "symmetry": "Au", "relative_intensity": 0, "raman_active": false, "kinetic_energy": "O 35%, Se 26%, Ni 25%"}, {"frequency_cm-1": 153, "symmetry": "Au", "relative_intensity": 0, "raman_active": false, "kinetic_energy": "Ni 37%, O 23%, Mo 22%"}, {"frequency_cm-1": 156, "symmetry": "Ag", "relative_intensity": null, "raman_active": true, "kinetic_energy": "Ni 38%, O 28%, Mo 24%"}, {"frequency_cm-1": 157, "symmetry": "Ag", "relative_intensity": null, "raman_active": true, "kinetic_energy": "O 51%, Mo 26%, Ni 19%"}, {"frequency_cm-1": 159, "symmetry": "Ag", "relative_intensity": null, "raman_active": true, "kinetic_energy": "O 33%, Mo 33%, Ni 20%"}, {"frequency_cm-1": 159, "symmetry": "Au", "relative_intensity": 0, "raman_active": false, "kinetic_energy": "O 34%, Se 32%, Ni 18%"}, {"frequency_cm-1": 167, "symmetry": "Ag", "relative_intensity": null, "raman_active": true, "kinetic_energy": "O 58%, Mo 27%"}, {"frequency_cm-1": 185, "symmetry": "Ag", "relative_intensity": null, "raman_active": true, "kinetic_energy": "Ni 44%, O 26%, Mo 23%"}, {"frequency_cm-1": 189, "symmetry": "Ag", "relative_intensity": null, "raman_active": true, "kinetic_energy": "O 50%, Ni 39%"}, {"frequency_cm-1": 190, "symmetry": "Au", "relative_intensity": 0, "raman_active": false, "kinetic_energy": "O 52%, Ni 32%"}, {"frequency_cm-1": 194, "symmetry": "Ag", "relative_intensity": null, "raman_active": true, "kinetic_energy": "O 42%, Ni 31%, Mo 24%"}, {"frequency_cm-1": 194, "symmetry": "Au", "relative_intensity": 2, "raman_active": false, "kinetic_energy": "O 67%, Ni 27%"}, {"frequency_cm-1": 197, "symmetry": "Au", "relative_intensity": 5, "raman_active": false, "kinetic_energy": "Ni 49%, O 44%"}, {"frequency_cm-1": 201, "symmetry": "Au", "relative_intensity": 0, "raman_active": false, "kinetic_energy": "O 66%, Ni 28%"}, {"frequency_cm-1": 209, "symmetry": "Ag", "relative_intensity": null, "raman_active": true, "kinetic_energy": "O 62%, Ni 31%"}, {"frequency_cm-1": 211, "symmetry": "Au", "relative_intensity": 2, "raman_active": false, "kinetic_energy": "O 46%, Ni 38%"}, {"frequency_cm-1": 216, "symmetry": "Ag", "relative_intensity": null, "raman_active": true, "kinetic_energy": "Ni 44%, O 39%"}, {"frequency_cm-1": 217, "symmetry": "Au", "relative_intensity": 2, "raman_active": false, "kinetic_energy": "O 70%, Ni 23%"}, {"frequency_cm-1": 220, "symmetry": "Ag", "relative_intensity": null, "raman_active": true, "kinetic_energy": "O 42%, Ni 35%, Se 19%"}, {"frequency_cm-1": 224, "symmetry": "Au", "relative_intensity": 2, "raman_active": false, "kinetic_energy": "Ni 43%, O 43%"}, {"frequency_cm-1": 234, "symmetry": "Au", "relative_intensity": 0, "raman_active": false, "kinetic_energy": "O 78%, Ni 15%"}, {"frequency_cm-1": 235, "symmetry": "Ag", "relative_intensity": null, "raman_active": true, "kinetic_energy": "O 56%, Ni 32%"}, {"frequency_cm-1": 237, "symmetry": "Au", "relative_intensity": 0, "raman_active": false, "kinetic_energy": "Ni 47%, O 32%"}, {"frequency_cm-1": 243, "symmetry": "Ag", "relative_intensity": null, "raman_active": true, "kinetic_energy": "O 43%, Ni 31%, Mo 25%"}, {"frequency_cm-1": 246, "symmetry": "Ag", "relative_intensity": null, "raman_active": true, "kinetic_energy": "O 57%, Ni 33%"}, {"frequency_cm-1": 255, "symmetry": "Au", "relative_intensity": 2, "raman_active": false, "kinetic_energy": "Ni 54%, O 25%, Mo 16%"}, {"frequency_cm-1": 263, "symmetry": "Au", "relative_intensity": 5, "raman_active": false, "kinetic_energy": "O 44%, Ni 32%, Mo 17%"}, {"frequency_cm-1": 265, "symmetry": "Ag", "relative_intensity": null, "raman_active": true, "kinetic_energy": "Ni 58%, O 22%, Mo 21%"}, {"frequency_cm-1": 268, "symmetry": "Au", "relative_intensity": 3, "raman_active": false, "kinetic_energy": "Ni 50%, O 28%, Mo 19%"}, {"frequency_cm-1": 273, "symmetry": "Ag", "relative_intensity": null, "raman_active": true, "kinetic_energy": "O 51%, Ni 38%"}, {"frequency_cm-1": 274, "symmetry": "Au", "relative_intensity": 1, "raman_active": false, "kinetic_energy": "Ni 41%, O 38%, Mo 20%"}, {"frequency_cm-1": 277, "symmetry": "Au", "relative_intensity": 2, "raman_active": false, "kinetic_energy": "O 49%, Ni 33%, Mo 15%"}, {"frequency_cm-1": 281, "symmetry": "Ag", "relative_intensity": null, "raman_active": true, "kinetic_energy": "Ni 48%, O 36%"}, {"frequency_cm-1": 286, "symmetry": "Ag", "relative_intensity": null, "raman_active": true, "kinetic_energy": "Ni 49%, O 39%"}, {"frequency_cm-1": 286, "symmetry": "Au", "relative_intensity": 5, "raman_active": false, "kinetic_energy": "Ni 53%, O 32%"}, {"frequency_cm-1": 301, "symmetry": "Ag", "relative_intensity": null, "raman_active": true, "kinetic_energy": "O 75%"}, {"frequency_cm-1": 304, "symmetry": "Ag", "relative_intensity": null, "raman_active": true, "kinetic_energy": "O 68%, Mo 16%"}, {"frequency_cm-1": 308, "symmetry": "Ag", "relative_intensity": null, "raman_active": true, "kinetic_energy": "O 70%, Ni 16%"}, {"frequency_cm-1": 309, "symmetry": "Au", "relative_intensity": 5, "raman_active": false, "kinetic_energy": "O 68%, Ni 25%"}, {"frequency_cm-1": 315, "symmetry": "Ag", "relative_intensity": null, "raman_active": true, "kinetic_energy": "O 58%, Mo 21%, Ni 19%"}, {"frequency_cm-1": 326, "symmetry": "Au", "relative_intensity": 0, "raman_active": false, "kinetic_energy": "O 53%, Mo 39%"}, {"frequency_cm-1": 330, "symmetry": "Au", "relative_intensity": 10, "raman_active": false, "kinetic_energy": "O 91%"}, {"frequency_cm-1": 338, "symmetry": "Au", "relative_intensity": 4, "raman_active": false, "kinetic_energy": "O 80%"}, {"frequency_cm-1": 340, "symmetry": "Au", "relative_intensity": 10, "raman_active": false, "kinetic_energy": "O 80%, Mo 18%"}, {"frequency_cm-1": 344, "symmetry": "Ag", "relative_intensity": null, "raman_active": true, "kinetic_energy": "O 72%, Ni 21%"}, {"frequency_cm-1": 359, "symmetry": "Au", "relative_intensity": 8, "raman_active": false, "kinetic_energy": "O 90%"}, {"frequency_cm-1": 369, "symmetry": "Ag", "relative_intensity": null, "raman_active": true, "kinetic_energy": "O 94%"}, {"frequency_cm-1": 371, "symmetry": "Ag", "relative_intensity": null, "raman_active": true, "kinetic_energy": "O 89%"}, {"frequency_cm-1": 372, "symmetry": "Au", "relative_intensity": 5, "raman_active": false, "kinetic_energy": "O 91%"}, {"frequency_cm-1": 380, "symmetry": "Au", "relative_intensity": 13, "raman_active": false, "kinetic_energy": "O 85%"}, {"frequency_cm-1": 387, "symmetry": "Ag", "relative_intensity": null, "raman_active": true, "kinetic_energy": "O 90%"}, {"frequency_cm-1": 391, "symmetry": "Ag", "relative_intensity": null, "raman_active": true, "kinetic_energy": "O 89%"}, {"frequency_cm-1": 392, "symmetry": "Au", "relative_intensity": 4, "raman_active": false, "kinetic_energy": "O 89%"}, {"frequency_cm-1": 394, "symmetry": "Ag", "relative_intensity": null, "raman_active": true, "kinetic_energy": "O 91%"}, {"frequency_cm-1": 405, "symmetry": "Au", "relative_intensity": 3, "raman_active": false, "kinetic_energy": "O 92%"}, {"frequency_cm-1": 405, "symmetry": "Ag", "relative_intensity": null, "raman_active": true, "kinetic_energy": "O 91%"}, {"frequency_cm-1": 408, "symmetry": "Au", "relative_intensity": 5, "raman_active": false, "kinetic_energy": "O 94%"}, {"frequency_cm-1": 419, "symmetry": "Ag", "relative_intensity": null, "raman_active": true, "kinetic_energy": "O 91%"}, {"frequency_cm-1": 419, "symmetry": "Au", "relative_intensity": 0, "raman_active": false, "kinetic_energy": "O 96%"}, {"frequency_cm-1": 426, "symmetry": "Ag", "relative_intensity": null, "raman_active": true, "kinetic_energy": "O 93%"}, {"frequency_cm-1": 427, "symmetry": "Au", "relative_intensity": 12, "raman_active": false, "kinetic_energy": "O 91%"}, {"frequency_cm-1": 439, "symmetry": "Ag", "relative_intensity": null, "raman_active": true, "kinetic_energy": "O 93%"}, {"frequency_cm-1": 444, "symmetry": "Au", "relative_intensity": 7, "raman_active": false, "kinetic_energy": "O 93%"}, {"frequency_cm-1": 448, "symmetry": "Ag", "relative_intensity": null, "raman_active": true, "kinetic_energy": "O 93%"}, {"frequency_cm-1": 452, "symmetry": "Au", "relative_intensity": 6, "raman_active": false, "kinetic_energy": "O 91%"}, {"frequency_cm-1": 502, "symmetry": "Ag", "relative_intensity": null, "raman_active": true, "kinetic_energy": "O 96%"}, {"frequency_cm-1": 513, "symmetry": "Au", "relative_intensity": 13, "raman_active": false, "kinetic_energy": "O 87%"}, {"frequency_cm-1": 515, "symmetry": "Ag", "relative_intensity": null, "raman_active": true, "kinetic_energy": "O 87%"}, {"frequency_cm-1": 559, "symmetry": "Au", "relative_intensity": 100, "raman_active": false, "kinetic_energy": "O 80%", "motion": "stretches Se–O and Mo–O"}, {"frequency_cm-1": 588, "symmetry": "Ag", "relative_intensity": null, "raman_active": true, "kinetic_energy": "O 87%", "motion": "stretches Se–O"}, {"frequency_cm-1": 606, "symmetry": "Ag", "relative_intensity": null, "raman_active": true, "kinetic_energy": "O 87%", "motion": "stretches Mo–O"}, {"frequency_cm-1": 631, "symmetry": "Au", "relative_intensity": 16, "raman_active": false, "kinetic_energy": "O 87%", "motion": "stretches Mo–O"}, {"frequency_cm-1": 656, "symmetry": "Ag", "relative_intensity": null, "raman_active": true, "kinetic_energy": "O 89%", "motion": "stretches Mo–O"}, {"frequency_cm-1": 663, "symmetry": "Au", "relative_intensity": 5, "raman_active": false, "kinetic_energy": "O 93%", "motion": "stretches Mo–O"}, {"frequency_cm-1": 668, "symmetry": "Au", "relative_intensity": 6, "raman_active": false, "kinetic_energy": "O 93%", "motion": "stretches Mo–O"}, {"frequency_cm-1": 679, "symmetry": "Ag", "relative_intensity": null, "raman_active": true, "kinetic_energy": "O 90%", "motion": "stretches Mo–O"}, {"frequency_cm-1": 705, "symmetry": "Au", "relative_intensity": 7, "raman_active": false, "kinetic_energy": "O 91%", "motion": "stretches Mo–O"}, {"frequency_cm-1": 710, "symmetry": "Ag", "relative_intensity": null, "raman_active": true, "kinetic_energy": "O 95%", "motion": "stretches Mo–O"}, {"frequency_cm-1": 748, "symmetry": "Au", "relative_intensity": 10, "raman_active": false, "kinetic_energy": "O 86%", "motion": "stretches Se–O"}, {"frequency_cm-1": 748, "symmetry": "Ag", "relative_intensity": null, "raman_active": true, "kinetic_energy": "O 86%", "motion": "stretches Se–O"}, {"frequency_cm-1": 857, "symmetry": "Au", "relative_intensity": 7, "raman_active": false, "kinetic_energy": "O 86%", "motion": "stretches Se–O"}, {"frequency_cm-1": 860, "symmetry": "Ag", "relative_intensity": null, "raman_active": true, "kinetic_energy": "O 86%", "motion": "stretches Se–O"}, {"frequency_cm-1": 901, "symmetry": "Ag", "relative_intensity": null, "raman_active": true, "kinetic_energy": "O 84%, Mo 16%", "motion": "stretches Mo–O"}, {"frequency_cm-1": 935, "symmetry": "Au", "relative_intensity": 30, "raman_active": false, "kinetic_energy": "O 85%", "motion": "stretches Mo–O"}, {"frequency_cm-1": 936, "symmetry": "Au", "relative_intensity": 32, "raman_active": false, "kinetic_energy": "O 85%", "motion": "stretches Mo–O"}, {"frequency_cm-1": 938, "symmetry": "Ag", "relative_intensity": null, "raman_active": true, "kinetic_energy": "O 85%, Mo 15%", "motion": "stretches Mo–O"}, {"frequency_cm-1": 949, "symmetry": "Au", "relative_intensity": 19, "raman_active": false, "kinetic_energy": "O 94%", "motion": "stretches Mo–O"}, {"frequency_cm-1": 964, "symmetry": "Ag", "relative_intensity": null, "raman_active": true, "kinetic_energy": "O 93%", "motion": "stretches Mo–O"}, {"frequency_cm-1": 977, "symmetry": "Au", "relative_intensity": 17, "raman_active": false, "kinetic_energy": "O 93%", "motion": "stretches Mo–O"}, {"frequency_cm-1": 984, "symmetry": "Ag", "relative_intensity": null, "raman_active": true, "kinetic_energy": "O 92%", "motion": "stretches Mo–O"}]}, "ground_state": {"method": "r²SCAN+U", "program": "dft", "energy_above_hull_meV_per_atom": 0, "magnetic_order": "ferromagnetic", "kind_of_order_is_decided_in_this_method": false}, "notes_on_the_results": {"notes": ["The Born charges, as means over directions and each element's atoms, are 2.49 for Ni, 5.10 for Mo, 2.70 for Se and −1.85 for O. A line's dipole needn't follow from the mean Born charges, since their principal values run from 1.83 to 3.01 for Ni, from 1.45 to 3.58 for Se and from −4.20 to −0.65 for O.", "The remaining notes are on the crystal's structure and ground state.", "The magnetic order is undecided, since the lowest states are too close to rank with confidence.", "The gap depends on the order: in r²SCAN+U and on the same k-points, another state, with opposed spins and no net moment, has a gap that is 0.14 eV wider."]}, "run_times": {"this_property": ["r²SCAN+U finite-difference Γ-point phonons with their ground state (34 atoms, 36 k-points, spin-polarised): 35 min on 16 vCPUs (AMD EPYC).", "r²SCAN+U single point with Berry-phase polarisation, 103 runs (34 atoms, 75 k-points, spin-polarised): 36 s to 3.1 min each on 16 vCPUs, summing to 2.3 h.", "HSE06 single point (34 atoms, 12 k-points, spin-polarised): 80 s on 16 vCPUs (AMD EPYC).", "HSE06 DFPT permittivity and Born charges with their ground state (34 atoms, 12 k-points, further k-points of its own for the field's response, spin-polarised): 11 min on 32 vCPUs (AMD EPYC).", "Together these used 52 vCPU-hours."]}}